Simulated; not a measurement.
{"formula": "TaFe2", "space_group": "P6_3/mmc", "property": "relaxed structure and ground state", "method": {"name": "PBE0", "program": "dft", "in_general": "The crystal is relaxed with density functional theory in a plane-wave PAW code, using PBE0, a hybrid functional with a quarter of exact exchange, with spin. DFT starts from a learned potential's guess (PET-MAD or PET-OMat) where that lies near the starting structure, and from the starting structure too where the guess goes far. A few collinear magnetic orders are tried wherever a moment survives, and the relaxation keeps the starting symmetry unless such an order lowers it. All this is at 0 K, for perfectly ordered crystals, without zero-point energy, spin–orbit coupling, a Hubbard U or long-range dispersion forces. Here r²SCAN relaxes each crystal first and searches its magnetic orders. PBE0 then relaxes it again on a coarser k-mesh, and its energy is corrected to the usual mesh by the change that r²SCAN shows between the two. In HSE06, where we tested it, that leaves an error of about 2 meV per atom in an insulator, and up to 20 in a metal. Where both functionals give a crystal no moments and a gap of over 0.15 eV, and r²SCAN shows that the coarser mesh displaces its structure, that is corrected in the same way.", "caveats": ["In a magnetic alloy or element, PBE0 has several states of the d orbitals, and one of lower symmetry may lie below this one. In our tests in HSE06 one did in four of eight such metals, by 0.04 to 0.21 eV per atom. Opposed spins can themselves lower the symmetry and reach such a state, so the difference between the two orders may be off by as much."]}, "notes": ["In a magnetic alloy or element, PBE0 has several states of the d orbitals, and one of lower symmetry may lie below this one. In our tests in HSE06 one did in four of eight such metals, by 0.04 to 0.21 eV per atom. Opposed spins can themselves lower the symmetry and reach such a state, so the difference between the two orders may be off by as much.", "PBE0 began from r²SCAN's result, and ran on a coarser k-mesh. Its energy is corrected to the usual mesh by the change that r²SCAN shows between the two, which in a metal leaves it uncertain by 5 to 20 meV per atom."], "values": {"volume_Å3_per_atom": 14.14, "density_g_per_cm3": 11.45, "formation_energy_eV_per_atom": -0.021, "band_gap_eV": 0.0, "magnetic_order": "ferrimagnetic", "net_spin_moment_μB_per_formula_unit": 4.91, "largest_atomic_spin_moment_μB": 3.04}, "structure": {"cell": {"a": 4.941, "c": 8.027}, "sites": [["Ta", "4f", "1/3", "2/3", 0.0563], ["Fe", "2a", 0, 0, 0], ["Fe", "6h", 0.8315, 0.663, 0.25]], "relaxed_in": "PBE0", "starting_structure": "a calculated one from the Materials Project", "before_relaxation": {"space_group": "P6_3/mmc", "cell": {"a": 4.865, "c": 7.906}, "sites": [["Ta", "4f", "1/3", "2/3", 0.0577], ["Fe", "2a", 0, 0, 0], ["Fe", "6h", 0.8307, 0.6614, 0.25]]}}, "notes_on_the_results": {"notes": ["Relaxed TaFe₂: space group P6_3/mmc, 12 atoms in the primitive cell, 14.14 Å³ per atom, 11.45 g/cm³", "Neighbours: Ta has 12 Fe (3 at 2.83, 3 at 2.89 and 6 at 2.92 Å) and 4 Ta (3 at 2.99 and 1 at 3.11 Å). Fe1 has 6 Fe at 2.47 Å and 6 Ta at 2.89 Å [icosahedron]. Fe2 has 6 Fe (2 at 2.44, 2 at 2.47 and 2 at 2.50 Å) and 6 Ta (2 at 2.83 and 4 at 2.92 Å) [icosahedron].", "Formation energy: −0.021 eV per atom, from bcc Ta (space group Im-3m) and ferromagnetic bcc Fe (space group Im-3m).", "Magnetism: ferrimagnetic, with a net moment of 4.91 μB per formula unit (μ₀M = 1.348 T). The moments within atomic spheres, whose radii are about 0.4 of each atom's shortest bond and so grow with it, are Ta −0.53, Fe1 3.02, Fe2 3.04 μB. r²SCAN searched the magnetic orders from ten collinear starts, and its best whose large Fe spins aren't parallel was then relaxed in PBE0 too. In PBE0 that lies 70 meV per Fe above the ferrimagnet that is given here, give or take 30 on these k-meshes. In r²SCAN itself, the best order with opposed spins lies 43 meV per Fe above parallel spins.", "r²SCAN had relaxed the crystal to 13.50 Å³ per atom.", "Band gap (PBE0): none, so it is a metal."]}, "run_times": {"this_calculation": ["r²SCAN single point, 13 runs: from 6 s (12 atoms, 245 k-points, light settings) to 2.5 min (24 atoms, 160 k-points, spin-polarised, light settings) on 4 vCPUs, summing to 7.7 min.", "r²SCAN single point (24 atoms, 300 k-points, spin-polarised): 4 s on one H100 GPU.", "r²SCAN single point, 3 runs (spin-polarised): from 11 s (12 atoms, 600 k-points) to 37 s (24 atoms, 280 k-points) on 16 vCPUs (AMD EPYC), summing to 69 s.", "r²SCAN relaxation (12 atoms, 320 k-points, spin-polarised, 6 steps): 36 s on 4 vCPUs (Intel Xeon 6975P-C).", "r²SCAN relaxation, 2 runs (24 atoms, 128 k-points, spin-polarised): 4 s (6 steps) and 5 s (7 steps) on one H100 GPU.", "r²SCAN single point (12 atoms, 245 k-points, spin-polarised, light settings): 1.8 min on 4 vCPUs (Intel Xeon 6975P-C).", "PBE0 single point, 3 runs (spin-polarised): from 5.7 min (12 atoms, 144 k-points) to 55 min (24 atoms, 72 k-points) on 32 vCPUs (Intel Xeon), summing to 76 min.", "PBE0 single point, with its SCF unconverged, 2 runs (24 atoms, 72 k-points, spin-polarised): 4.9 to 13 min each on 32 vCPUs (AMD EPYC).", "PBE0 relaxation, 2 runs (spin-polarised): 10 min (12 atoms, 144 k-points, 6 steps) and 2.5 h (24 atoms, 72 k-points, 8 steps) on 32 vCPUs.", "Together these used 136 vCPU-hours and 14 s of an H100."]}}